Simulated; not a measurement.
{"formula": "Y4Ag3In2", "space_group": "C2/m", "property": "electric field gradients and quadrupole couplings", "method": {"name": "r²SCAN", "program": "dft", "known_error": "In our tests on 74 crystals, 83 quadrupole couplings of various elements lay typically 10% from the measured ones, and within 25% four times in five, though small ones can be far off."}, "notes": ["The gradients are for atoms at rest. Vzz is the tensor's principal value of largest size. A coupling is the size of eQVzz/h, for the isotope's tabulated quadrupole moment Q (Stone, IAEA, INDC(NDS)-0833, 2021). A site's number counts its element's sites in the structure's order.", "Spin–orbit coupling is left out, which can move the gradients at and beside In. In our tests it moved some heavy elements' by next to nothing, and Bi's in Bi₂Se₃ by over half."], "caution": "Some of these results are doubtful; see the notes after them.", "values": {"sites": {"Y1": {"Vzz_1e21_V_per_m2": 3.37, "asymmetry": 0.64}, "Y2": {"Vzz_1e21_V_per_m2": 4.35, "asymmetry": 0.37}, "Ag1": {"Vzz_1e21_V_per_m2": -2.36, "asymmetry": 0.57}, "Ag2": {"Vzz_1e21_V_per_m2": 5.17, "asymmetry": 0.03}, "In": {"Vzz_1e21_V_per_m2": 3.03, "asymmetry": 0.14, "Vzz_axis": "at 56° to its shortest bond (to Ag)", "isotope": "115In", "quadrupole_coupling_size_MHz": 56.6, "highest_NQR_line_MHz": 9.41}}}, "structure": {"cell": {"a": 10.159, "b": 4.927, "c": 9.074, "beta": 104.97}, "sites": [["Y", "4i", 0.0676, 0, 0.3486], ["Y", "4i", 0.3641, 0, 0.1042], ["Ag", "2a", 0, 0, 0], ["Ag", "4i", 0.3657, 0, 0.4339], ["In", "4i", 0.2644, 0, 0.7318]], "relaxed_in": "r²SCAN", "starting_structure": "a calculated one from the Alexandria database"}, "ground_state": {"method": "r²SCAN", "program": "dft", "energy_above_hull_meV_per_atom": 70, "magnetic_order": "none"}, "notes_on_the_results": {"notes": ["By Löwdin's projections, In's p orbital along the axis of Vzz holds 0.94 electrons, and the two across it 0.97 each on average. These counts move charge from anions to cations, so they compare only between sites with like neighbours, and to about 0.03 electron. In our tests an imbalance of under 0.2 electron followed the gradient poorly.", "At Y1, Y2, Ag1 and Ag2, a coarser mesh of k-points may change the gradient by up to a quarter, or by 0.04 × 10²¹ V/m² where it is small."]}, "run_times": {"this_property": ["r²SCAN single point with electric field gradients, 2 runs (9 atoms): 19 s (1,029 k-points) and 39 s (1,944 k-points) on 16 vCPUs (AMD EPYC).", "r²SCAN single point (9 atoms, 420 k-points): 13 s on 16 vCPUs (AMD EPYC).", "Together these used 19 vCPU-minutes."]}}